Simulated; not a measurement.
{"formula": "Sc4Rh2Pt", "space_group": "R-3m", "property": "plasma frequency and Fermi velocity", "method": {"name": "r²SCAN", "program": "The DFT code and BoltzTraP2 26.3.1", "known_error": "In our tests on 28 metals, its plasma frequencies missed the measured ones by 13% in the median and were mostly too high, most of all in the magnets Fe and FeSn, at 1.7 and 2.6 times the measured."}, "notes": ["BoltzTraP2 interpolated the bands from 169 irreducible k-points. The sums over the Fermi surface are at 300 K, without spin–orbit coupling. The plasma frequency is Drude's, unscreened. All electrons are taken to have one mean free path λ, which isn't calculated. Correlations that make electrons heavier are left out."], "values": {"plasma_frequency_eV": 4.05, "rms_fermi_velocity_1e5_m_per_s": 4.82, "resistivity_times_mean_free_path_1e-16_ohm_m2": 14.9, "lowest_plasma_frequency_eV": 4.05, "highest_plasma_frequency_eV": 4.06, "resistivity_times_mean_free_path_along_best_axis_1e-16_ohm_m2": 14.6, "resistivity_times_mean_free_path_along_worst_axis_1e-16_ohm_m2": 15.1}, "structure": {"cell": {"a": 4.531, "c": 22.219}, "sites": [["Sc", "6c", 0, 0, 0.1275], ["Sc", "6c", 0, 0, 0.379], ["Rh", "6c", 0, 0, 0.252], ["Pt", "3a", 0, 0, 0]], "relaxed_in": "r²SCAN", "starting_structure": "a calculated one from the Alexandria database"}, "ground_state": {"method": "r²SCAN", "program": "dft", "energy_above_hull_meV_per_atom": 78, "magnetic_order": "none"}, "notes_on_the_results": {"notes": ["The plasma frequency is 4.05 eV in the ab plane and 4.06 along c, with a root mean square of 4.05. On their own k-mesh, these sums have 0.51 states per eV and atom at the Fermi level.", "The resistivity times λ is 15.1 × 10⁻¹⁶ Ω m² in the ab plane and 14.6 along c, with a harmonic mean of 14.9."]}, "run_times": {"this_property": ["r²SCAN single point with band energies, 2 runs (7 atoms, 392 k-points): 16 s (bands at 58 k-points) and 25 s (bands at 169 k-points) on 4 vCPUs (AMD EPYC).", "r²SCAN single point with band energies (7 atoms, 392 k-points, bands at 320 k-points): 9 s on 16 vCPUs (Intel Xeon).", "BoltzTraP2, band interpolation and Boltzmann transport, 2 runs (7 atoms, 3 bands): 3 s (58 irreducible k-points) and 4 s (169 irreducible k-points) on 4 vCPUs (AMD EPYC).", "Together these used 5.6 vCPU-minutes."]}}